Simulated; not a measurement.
{"formula": "ZnTa2O6", "space_group": "Pbcn", "property": "point defect", "of": {"defect": "Ta vacancy", "site": ["Ta", "4c", 0, 0.7802, 0.25]}, "method": {"name": "HSE06 supercell at one k-point, with the atoms held where r²SCAN left them after a search in PBEsol, and corrected for its size", "program": "VASP 6.6.1, with our DFT code for the band gap and the permittivities, and pydefect 0.10.1 for the correction", "known_error": "This sort of defect wasn't checked systematically, but donors' levels deeper than 0.1 eV were 0.3 eV from measured ones on average, and anion vacancies' 0.5 eV."}, "notes": ["Each charge's spin was chosen at a k-point that splits degenerate levels, and in PBEsol unless another came close there, so a higher one may be the true one. Only the nearest neighbours are listed, so longer bonds may be left out.", "In such a compound of Ta, HSE06's gap may be too wide as well as too narrow, and the levels' depths err with it.", "The remaining notes are on the crystal's structure and ground state.", "In a wide-gap oxide of Ti, V, Nb, Ta, Mo or W, the gap in r²SCAN is typically 0 to 15% below the measured edge of absorption, by our tests."], "caution": "Some of these results are doubtful; see the notes after them.", "values": {"host_band_gap_eV": 4.65, "stable_charges": null, "transition_levels": [{"charges": "+3/+2", "above_valence_band_eV": 1.18, "below_conduction_band_eV": 3.47}, {"charges": "+2/0", "above_valence_band_eV": null, "below_conduction_band_eV": null}, {"charges": "0/-5", "above_valence_band_eV": 1.72, "below_conduction_band_eV": 2.93}]}, "structure": {"cell": {"a": 4.707, "b": 17.119, "c": 5.059}, "sites": [["Zn", "4c", 0, 0.1022, 0.25], ["Ta", "4c", 0, 0.444, 0.25], ["Ta", "4c", 0, 0.7802, 0.25], ["O", "8d", 0.2187, 0.4646, 0.5719], ["O", "8d", 0.2299, 0.1286, 0.5987], ["O", "8d", 0.239, 0.2106, 0.0738]], "relaxed_in": "r²SCAN", "starting_structure": "a measured one from the Crystallography Open Database"}, "ground_state": {"method": "r²SCAN", "program": "our DFT code", "energy_above_hull_meV_per_atom": 0, "magnetic_order": "none"}, "notes_on_the_results": {"notes": ["Charges from +3 to −5 were calculated, in a supercell of 144 atoms whose images lie 10.1 Å apart. There, at one mean-value k-point, away from Γ, VASP relaxed 77 defect structures with PBEsol, and then, with r²SCAN, the best at each charge that the defect held. A relaxation stops, often at its first step in the second functional, once it is predicted to gain under 4 meV more in the first or 8 meV in the second, and that gain is counted. One that runs out of steps may have up to 50 meV left. The size correction (after Kumagai and Oba) uses a static permittivity of 27 to 52 by axis. Of two sites it is on the one that is lowest at a charge of −5, by 0.89 eV in PBEsol. Its other charges were started only there, and on another site its levels may differ.", "VASP then ran HSE06 on ten of the defect's structures and on the perfect cell, with the atoms held. Those are the states that were stable in r²SCAN or might become so, and the hybrid hasn't tested any other charge. The valence-band top is the perfect cell's highest level, moved by r²SCAN's step from its k-point to the true top, and the gap of 4.7 eV is HSE06's by our DFT code. These values leave out spin–orbit coupling, which narrows the ground state's gap by 0.09 eV.", "The study in r²SCAN has these doubts. The closed shell at a charge of +1 came out unstable beside a stable open one, from whose structure it wasn't started. So a lower form or spin of it may have been missed, and its energy and levels aren't settled. With the Fermi level at the conduction-band bottom, Zn on Ta's site and a distant vacancy of Zn together cost 1.6 eV less, so there this vacancy may turn into such a pair. The hybrid ran only on its structures, so a level beside a charge of +1 isn't settled here either.", "As the Fermi level rises through the gap, the defect's charge seems to go from +3 to +2, then 0, then −5. (+3/+2) lies 1.18 eV above the valence-band top and 3.47 eV below the conduction-band bottom. (+2/0) isn't settled, and came out 1.22 eV above the valence-band top and 3.43 eV below the conduction-band bottom. It takes more than one electron at once (negative U), and there the charge +1 lies 0.16 eV higher. (0/−5) lies 1.72 eV above the valence-band top and 2.93 eV below the conduction-band bottom. It takes more than one electron at once (negative U), and there the charge −1 lies 0.00 eV higher, −2 lies 0.11 eV higher, −3 lies 0.22 eV higher and −4 lies 0.50 eV higher.", "Counting from the valence-band top, the study from r²SCAN's energies, in the same gap, has (+3/+2) at 1.03 eV; (+2/0) at 1.14 eV; (0/−1) at 1.62 eV; (−1/−5) at 1.66 eV. Not all of that study's levels are settled.", "At a charge of −5, its 6 nearest O (at first 1.93 to 2.05 Å away) move about 0.25 Å outwards. At a charge of 0, with one unpaired electron and 94% of the atoms' spin on three O, one O atom nearby moves 1.8 Å, into the empty site, and then has 2 O at 1.37 Å. At a charge of +2, with one unpaired electron and 81% of the atoms' spin on two O, one O atom nearby moves 2.9 Å, into the empty site, and then has 2 O at 1.33 to 1.40 Å, and 5 atoms have between them formed 3 O–O bonds of 1.33 to 1.44 Å. At a charge of +3, with two unpaired electrons and 93% of the atoms' spin on four O, one O atom nearby moves 1.0 Å, and then has 1 O at 1.33 Å, while 5 other O atoms move 0.6 to 1.0 Å, and 6 atoms have between them formed 3 O–O bonds of 1.33 to 1.45 Å.", "At a charge of 0, HSE06 leaves a force of 1.6 eV/Å, net of any in the perfect cell, on an atom, so that state might gain up to some tenths of an eV by relaxing.", "At a charge of 0 at least one starting structure didn't settle, or rearranged the whole cell, and is left out. At a charge of −3 or above, the vacancy's holes can bond the anions around it in many ways. So further starting structures brought those anions together, or moved one towards the empty site. The most promising new structures, if any, were also relaxed in r²SCAN, and count where it finds them clearly lower. A still lower one isn't ruled out. At a charge of −5 the correction for the cell's size is 1.3 eV. It takes the charge as a point, and hasn't been tested here at so high a charge, so what rests on that state is less sure than usual."]}, "run_times": {"this_property": ["Our DFT code, r²SCAN single point (36 atoms, 24 k-points): 17 s on 4 vCPUs (AMD EPYC).", "Our DFT code, HSE06 single point with band energies (36 atoms, 18 k-points, bands at 5 k-points): 3.6 min on 16 vCPUs (AMD EPYC).", "Our DFT code, r²SCAN single point with band energies (36 atoms, 50 k-points, bands at 4 k-points): 11 s on 16 vCPUs (AMD EPYC).", "Our DFT code, r²SCAN DFPT Γ-point phonons, permittivity and Born charges with their ground state (36 atoms, 24 k-points, further k-points of its own for the field's response): 2.3 min on 16 vCPUs (AMD EPYC).", "pydefect, finite-size charge corrections, 104 runs: 2 to 8 s each on 4 vCPUs, summing to 4.8 min.", "Its runs, timed or not, include those on the perfect crystal, and the semilocal search for the defect's structures."]}}